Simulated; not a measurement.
{"formula": "Sc6SbO12", "space_group": "R-3", "property": "relaxed structure and formation energy", "method": {"name": "r²SCAN", "program": "dft", "known_error": "On oxides and halides in our tests, it missed measured formation enthalpies by 0.07 eV per atom and volumes by 1% on average. Its competing phases and elements may have used one too. Put on one zero, their energies agreed within 0.13 meV per atom in nine of ten, but about one magnetic run in fifty ended in another state."}, "notes": ["A learned potential took the relaxation's first steps, and DFT finished it. No distortion of lower symmetry was looked for, except any that an order of spins or orbitals brings, so the crystal may be unstable against one.", "The values with spin–orbit coupling rest on a further run, with no atom moved and the spins started along c. All the others leave it out.", "The hull is built from a list of measured and predicted phases of these elements, in the same method. Most of those were relaxed by a learned potential and then loosely by DFT, which in a few left the potential's cell as it was.", "In our tests the cohesive energies of 22 transition metals missed by 0.4 eV per atom on average, and a compound carries its elements' errors in proportion.", "The states at the Fermi level are averaged over about 0.1 eV.", "A label such as O1 counts that element's sites, in the structure's order.", "The formation energy is relative to hcp Sc (ferromagnetic in r²SCAN, unlike the real metal; the moments lower it by about 40 meV per atom), rhombohedral Sb and O₂ molecules.", "Our list of phases has no other structure of this formula, so none was compared.", "Without a U, r²SCAN can turn an insulating oxide or halide with moments into a metal.", "r²SCAN can give a metal moments that are too large, or that the real one lacks, and can choose the wrong order."], "caution": "Some of these results are doubtful; see the notes after them.", "values": {"formation_energy_eV_per_atom": -3.299, "energy_above_hull_meV_per_atom": 52, "cohesive_energy_eV_per_atom": 6.5, "band_gap_eV": 0.0, "states_at_fermi_level_per_eV_per_atom": 0.41, "unenhanced_sommerfeld_coefficient_mJ_per_K2_per_mol_of_atoms": 0.95, "density_g_per_cm3": 4.48, "volume_Å3_per_atom": 11.39, "magnetic_order": "ferromagnetic", "kind_of_order_is_decided_in_this_method": false, "net_moment_μB_per_formula_unit": 1.0, "formation_energy_with_spin_orbit_eV_per_atom": -3.297, "band_gap_with_spin_orbit_eV": 0.0, "states_at_fermi_level_with_spin_orbit_per_eV_per_atom": 0.41, "dimensions_of_bonding": 3, "is_polar": false, "nearest_neighbours_Å": {"Sb–O": 1.98, "Sc–O": 2.05}, "neighbours": {"Sc": "7 O (6 at 2.05 to 2.20 and 1 at 2.57 Å)", "Sb": "6 O at 1.98 Å [SbO₆ octahedron, angles 84 to 96°]", "O1": "1 Sb at 1.98 Å and 3 Sc (1 at 2.13, 1 at 2.17 and 1 at 2.57 Å)", "O2": "4 Sc at 2.05 to 2.20 Å"}, "shortest_distances_of_other_pairs_Å": {"Sc–Sc": 3.34, "Sc–Sb": 3.43}, "lowest_mixture_of_other_formulas": [{"formula": "Sc11Sb3O24", "space_group": "P1", "share_of_atoms": 0.667, "formation_energy_eV_per_atom": -3.249, "structure_is_by_analogy": true}, {"formula": "Sc2O3", "space_group": "Ia-3", "share_of_atoms": 0.307, "formation_energy_eV_per_atom": -3.857, "structure_is_from": "the Materials Project"}, {"formula": "O2", "space_group": "C2/m", "share_of_atoms": 0.026, "formation_energy_eV_per_atom": -0.028, "structure_is_from": "the Materials Project"}], "energy_above_that_mixture_meV_per_atom": 52}, "structure": {"cell": {"a": 9.279, "c": 8.709}, "sites": [["Sc", "18f", 0.0391, 0.2532, 0.6453], ["Sb", "3a", 0, 0, 0], ["O", "18f", 0.03, 0.1958, 0.8831], ["O", "18f", 0.0283, 0.2156, 0.3951]], "relaxed_in": "r²SCAN", "before_relaxation": {"source": "a calculated one from the Alexandria database", "space_group": "R-3", "cell": {"a": 9.378, "c": 8.794}, "sites": [["Sc", "18f", 0.035, 0.2499, 0.6428], ["Sb", "3a", 0, 0, 0], ["O", "18f", 0.0259, 0.1941, 0.8816], ["O", "18f", 0.0261, 0.2151, 0.3945]]}}, "notes_on_the_results": {"notes": ["The relaxed crystal is itself among the listed phases, one from Alexandria.", "The magnetic order is undecided, since no order with opposed spins was tried.", "Its Fermi level lies about 0.2 eV below a gap of about 4.3 eV, with 1 hole between them for every 19 atoms."]}, "run_times": {"relaxation_and_ground_state": ["The learned potential PET-MAD, first guess at the structure, which DFT may not use (19 atoms): 12 s on 4 vCPUs (Intel Xeon).", "r²SCAN single point, 2 runs (19 atoms): 14 s (144 k-points, light settings) and 17 s (54 k-points, spin-polarised) on 4 vCPUs (AMD EPYC).", "r²SCAN single point, 4 runs (19 atoms): from 8 s (144 k-points, spin-polarised, light settings) to 22 s (8×8×8 k-mesh, spin-polarised) on 16 vCPUs (AMD EPYC), summing to 53 s.", "r²SCAN relaxation, 2 runs (19 atoms, 160 k-points): 10 s (5 steps) and 27 s (spin-polarised, 7 steps) on 16 vCPUs (AMD EPYC).", "r²SCAN single point with band energies, 2 runs (19 atoms, 8×8×8 k-mesh, spin-polarised): 35 s (bands at 50 k-points) and 50 s (bands at 202 k-points) on 16 vCPUs (AMD EPYC).", "r²SCAN single point with density of states (19 atoms, 100 k-points, 800-point k-mesh for the density of states, spin-polarised): 18 s on 16 vCPUs (AMD EPYC).", "r²SCAN+SOC single point with density of states (19 atoms, 100 k-points, 800-point k-mesh for the density of states): 3.5 min on 16 vCPUs (AMD EPYC).", "Together these used 1.8 vCPU-hours."]}}